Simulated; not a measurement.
{"formula": "Hf2Pt3", "space_group": "Cmcm", "property": "orbital make-up of the electronic states", "method": {"name": "r²SCAN, with Löwdin's projections of the states", "program": "our DFT code", "known_error": "In our tests on 61 crystals, our DFT code and VASP agreed within 0.05 eV on a centre and 1 point on a share nine times in ten, but another choice of orbitals often changes a share by 10 to 60% of itself, and typically moves a centre by 0.1 eV, or by 0.3 for an early metal's d and 0.7 for a metal's p."}, "notes": ["Our DFT code projects the states on free atoms' orbitals, made orthogonal by Löwdin's method, and our own script averages over energy, so counts and shares are approximate.", "A shell's centre is the mean energy of the middle 80% of its filled states, over all its element's atoms, and its marks are the means around their 10% and 90% points. Its count includes its share of the bonds, so a formally empty shell has one too.", "Energies are from the Fermi level, and states are counted down to −12 eV, or −17 for Hf 5d. A shell may have gaps between its marks, so its centre is a mean and needn't be a level. Weight in a distant band can pull a mark far out, and the centre too.", "Densities of states are of both spins, and are converged to about 5%, except beside narrow peaks and in dips. Those at the Fermi level are averaged over about 0.1 eV, so beside a steep edge they take in its tail.", "The rest of the states lies in shells that aren't named, such as most elements' outer s, or in no orbital, as between the atoms. Most metals' empty p shells aren't projected on, so their neighbours' counts and shares take in part of that weight.", "These states are calculated without spin–orbit coupling, which would split Hf 5d and Pt 5d."], "structure": {"cell": {"a": 14.671, "b": 4.915, "c": 4.881}, "sites": [["Hf", "8g", 0.1106, 0.2391, 0.25], ["Pt", "4c", 0, 0.7147, 0.25], ["Pt", "8g", 0.1946, 0.7351, 0.25]], "relaxed_in": "r²SCAN", "starting_structure": "a calculated one from the Open Quantum Materials Database"}, "values": {"filled_shells": {"Hf 5d": {"electrons_per_atom": 2.9, "centre_eV": -3.3, "lower_mark_eV": -5.9, "upper_mark_eV": -0.5}, "Pt 5d": {"electrons_per_atom": 8.9, "centre_eV": -3.75, "lower_mark_eV": -5.5, "upper_mark_eV": -1.9}}, "states_at_the_fermi_level_per_eV_per_atom": 0.43, "mean_states_per_eV_per_atom_in_ranges_from_the_fermi_level": {"−1.5 to 0 eV": 0.51, "−0.3 to 0 eV": 0.43, "0 to 0.3 eV": 0.45, "0 to 1.5 eV": 0.49}, "shares_at_the_fermi_level_percent": {"Hf 5d": 48, "Pt 5d": 23, "the rest": 28}, "states_at_the_fermi_level_per_eV_per_atom_of_its_element": {"Hf 5d": 0.52, "Pt 5d": 0.17}}, "ground_state": {"method": "r²SCAN", "program": "our DFT code", "energy_above_hull_meV_per_atom": 14, "magnetic_order": "none"}, "notes_on_the_results": {"notes": ["Within 1.5 eV of the Fermi level the density of states, per eV and atom and averaged over about 0.1 eV, is highest (0.79) at +1.25 eV. Within 1.5 eV of the Fermi level it is lowest (0.28) at +0.80 eV."]}, "run_times": {"this_property": ["Our DFT code, r²SCAN single point with density of states (10 atoms, 448 k-points, 14×14×14 k-mesh for the density of states): 99 s on 16 vCPUs (Intel Xeon)."]}}